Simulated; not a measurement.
{"formula": "Cs3EuF7", "space_group": "Cm", "property": "effective masses", "method": {"name": "r²SCAN without spin–orbit coupling or phonons, as the bare bands' conductivity masses, averaged over each edge's carriers at 300 K", "program": "The DFT code and BoltzTraP2 26.3.1"}, "notes": ["A carrier's mass is the harmonic mean over directions.", "The distance to the next band is the least at one k-point, among the states within 0.1 eV of the edge.", "A density-of-states mass is that of one band with both spins which would hold as many carriers.", "Spin–orbit coupling on its heavy atoms can change the masses markedly.", "The moments are held in their order, which a real crystal may have lost at 300 K. Another order, even of nearly the same energy, can halve or double a heavy mass.", "Values are capped at 50 mₑ. A heavier mass is only rough, and the interpolation's noise can make it far too light.", "Coordinates of k are in the reciprocal axes of the conventional cell.", "The remaining notes are on the crystal's structure and ground state.", "r²SCAN puts Eu's filled 4f levels too high, which narrows the gap of a compound of divalent Eu or closes it, and its volume can be 5% too small. It also binds trivalent Eu too weakly, by about 0.6 eV for each Eu atom beyond its usual error, in our test against measurement.", "Beside the open 4f shell of trivalent Ce, Eu or Yb, the gap in r²SCAN usually opens at the 4f levels, and was 4 to 8 times too narrow in our tests on five oxides.", "r²SCAN can choose the wrong magnetic order, or give one to a crystal that really has none."], "caution": "Some of these results are doubtful; see the notes after them.", "structure": {"cell": {"a": 9.455, "b": 8.89, "c": 7.676, "beta": 125.14}, "sites": [["Cs", "2a", 0, 0, 0], ["Cs", "4b", 0.0059, 0.2617, 0.4939], ["Eu", "2a", 0.5439, 0, 0.0235], ["F", "2a", 0.3725, 0, 0.1318], ["F", "2a", 0.6293, 0, 0.8056], ["F", "2a", 0.8391, 0, 0.2296], ["F", "4b", 0.1323, 0.2992, 0.2266], ["F", "4b", 0.3838, 0.1729, 0.7887]], "relaxed_in": "r²SCAN", "starting_structure": "a guess, made by putting other elements into another crystal's structure, and relaxing or resizing it with learned potentials"}, "values": {"electron_mass_mₑ": 33, "electron_masses_by_direction_mₑ": {"at 11° from [101]": 22, "along b": 28, "at 4° from [10−1]": "over 50"}, "electron_density_of_states_mass_mₑ": 12, "effective_density_of_conduction_states_at_300_K_per_cm3": 9.9e+20, "conduction_bottom_at": "near k = (0, 0.47, 0)", "distance_to_the_next_conduction_band_of_its_spin_eV": 0.2, "distance_to_the_conduction_bottom_of_the_other_spin_eV": 3.82, "hole_mass_mₑ": 13, "hole_masses_by_direction_mₑ": {"normal to the ab plane": 5.1, "along b": 42, "along a": "over 50"}, "hole_density_of_states_mass_mₑ": 9.7, "effective_density_of_valence_states_at_300_K_per_cm3": 7.6e+20, "valence_top_at": "Γ", "distance_to_the_next_valence_band_of_its_spin_eV": 0.01, "distance_to_the_valence_top_of_the_other_spin_eV": 0.13}, "ground_state": {"method": "r²SCAN", "program": "dft", "energy_above_hull_meV_per_atom": 5, "magnetic_order": "ferromagnetic", "kind_of_order_is_decided_in_this_method": false}, "notes_on_the_results": {"notes": ["Electrons, whose edge lies at a point near k = (0, 0.47, 0): 22.5 mₑ at 11° from [101], 28.5 along b and 97 at 4° from [10−1], with a harmonic mean of 33.4. Their density-of-states mass, that of one band with both spins which would hold as many carriers as all their valleys do, is 11.6 mₑ. At the edge's own wavevector, the next band of its spin lies 0.31 eV higher. Among the states within 0.1 eV of the edge, that vertical distance falls to about 0.20 eV. The other spin's edge lies about 3.82 eV higher.", "The valence band comes within 0.02 eV of its top at a point near k = (0, 0.47, 0) too.", "Holes, whose edge lies at Γ: 5.09 mₑ normal to the ab plane, 41.6 along b and 55 along a, with a harmonic mean of 12.6. Their band comes within 0.02 eV of that edge at a point near k = (0, 0.47, 0), where the gap counts as direct. Their density-of-states mass, that of one band with both spins which would hold as many carriers as all their valleys do, is 9.73 mₑ. At the edge's own wavevector, the next band of its spin lies 0.20 eV lower. Among the states within 0.1 eV of the edge, that vertical distance falls to about 0.01 eV. The other spin's edge lies about 0.13 eV lower.", "HSE06 puts the conduction bottom near k = (0, 0.54, 0.01), so the electrons' masses may differ from these.", "HSE06 puts the valence top at zone-boundary point k = (0, 1, 0), so the holes' masses may differ from these.", "The gap of these bands, 0.26 eV, is well under HSE06's, 0.83, so their edges may be other states than the real ones, or have other shapes.", "The remaining notes are on the crystal's structure and ground state.", "Its Eu has a moment of about 6 μB, which marks it as trivalent, or nearly so. The real trivalent ion has no moment in its ground state, since its orbital moment, which is left out here, cancels its spin. r²SCAN also puts its one empty majority-spin 4f level at or just above the Fermi level, which closes any real gap or makes it far too narrow.", "The magnetic order is undecided, since the lowest states are too close to rank with confidence."], "on_the_method": {"known_error": "We have no test on magnets or on bands as narrow as its electrons' and holes', whose masses depend strongly on the functional, and whose real carriers often hop as small polarons."}}, "run_times": {"this_property": ["r²SCAN single point with band energies, 5 runs (11 atoms, 144 k-points, spin-polarised): from 20 s (bands at 2 k-points) to 61 s (bands at 320 k-points) on 16 vCPUs (Intel Xeon), summing to 3.8 min.", "BoltzTraP2, band interpolation and Boltzmann transport (11 atoms, 10 bands, 314 irreducible k-points): 6 s on 4 vCPUs (Intel Xeon).", "Together these used 60 vCPU-minutes."]}}